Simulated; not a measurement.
{"formula": "Ba2CdB6O12", "space_group": "R-3", "property": "Seebeck coefficient against doping and temperature", "of": {"carriers": "holes"}, "method": {"name": "Boltzmann equation at a constant relaxation time, on r²SCAN's bands with spin–orbit coupling", "program": "The DFT code and BoltzTraP2 26.3.1", "known_error": "In our only tests with gaps over 1 eV in r²SCAN, on three oxides and TiCoSb, whose gaps reach 2.2 eV, it fell short of all 14 measured coefficients, typically by a third."}, "notes": ["BoltzTraP2 interpolated the bands from 157 k-points that symmetry leaves distinct, and misses further points near the edges by about 2 meV.", "Each mass is that of one parabolic band with as many holes and the same conductivity or Seebeck coefficient.", "The values without an axis are for grains of all orientations side by side.", "While one sign of carrier conducts, the coefficient depends on how the relaxation time changes with energy, and not on its length. The second set of values has scattering in proportion to the density of states, which in doped crystals missed measurements by more, nearly always falling short, and sometimes had the wrong sign.", "Doping only moves the Fermi level in the static crystal's bands, which is crude at 10²¹ per cm³. Phonon drag and polarons are left out, and whether the crystal can be so doped or so heated isn't calculated.", "The remaining notes are on the crystal's structure and ground state.", "The gap in r²SCAN is typically 20 to 30% too narrow, by our tests."], "caution": "Some of these results are doubtful; see the notes after them.", "structure": {"cell": {"a": 7.161, "c": 17.268}, "sites": [["Ba", "6c", 0, 0, 0.2092], ["Cd", "3a", 0, 0, 0], ["B", "18f", 0.0478, 0.2187, 0.5861], ["O", "18f", 0.0008, 0.2488, 0.9141], ["O", "18f", 0.0455, 0.211, 0.4119]], "relaxed_in": "r²SCAN", "starting_structure": "a calculated one from the Materials Project"}, "values": {"net_doping_per_cm3": [1e+18, 1e+19, 1e+20, 1e+21], "seebeck_coefficient_microvolt_per_K": {"300 K": [735, 536, 338, 140], "600 K": [783, 585, 386, 186], "900 K": [811, 613, 414, 215]}, "seebeck_coefficient_with_scattering_by_density_of_states_microvolt_per_K": {"300 K": [722, 524, 327, 143], "600 K": [794, 596, 398, 203], "900 K": [821, 623, 424, 225]}, "seebeck_coefficient_by_axis_microvolt_per_K": {"a": {"300 K": [738, 539, 341, 143], "600 K": [786, 588, 389, 190], "900 K": [813, 615, 416, 217]}, "c": {"300 K": [716, 518, 319, 115], "600 K": [756, 557, 358, 157], "900 K": [788, 590, 391, 193]}}, "conductivity_over_relaxation_time_1e18_per_ohm_m_s": {"300 K": [0.0084, 0.084, 0.83, 7.5], "600 K": [0.0065, 0.065, 0.65, 6.0], "900 K": [0.0056, 0.056, 0.55, 5.2]}, "conductivity_over_relaxation_time_by_axis_1e18_per_ohm_m_s": {"a": {"300 K": [0.011, 0.11, 1.1, 9.9], "600 K": [0.0087, 0.087, 0.87, 8.1], "900 K": [0.0075, 0.075, 0.75, 7.2]}, "c": {"300 K": [0.0033, 0.033, 0.33, 2.7], "600 K": [0.0021, 0.021, 0.21, 1.8], "900 K": [0.0016, 0.016, 0.16, 1.4]}}, "fermi_level_below_the_valence_band_top_eV": {"300 K": [-0.17, -0.11, -0.05, 0.02], "600 K": [-0.38, -0.26, -0.14, -0.01], "900 K": [-0.61, -0.43, -0.25, -0.05]}, "conductivity_mass_in_electron_masses": {"300 K": [3.4, 3.4, 3.4, 3.7], "600 K": [4.3, 4.3, 4.4, 4.7], "900 K": [5.1, 5.1, 5.1, 5.4]}, "seebeck_mass_in_electron_masses": {"300 K": [6.5, 6.5, 6.4, 5.5], "600 K": [4.7, 4.7, 4.7, 4.3], "900 K": [3.9, 3.9, 3.9, 3.6]}, "highest_power_factor_over_relaxation_time_1e10_W_per_m_K2_s": {"300 K": 16, "600 K": 21, "900 K": 24}, "doping_at_that_power_factor_per_cm3": {"300 K": 6e+20, "600 K": 1e+21, "900 K": 1e+21}, "seebeck_coefficient_at_that_power_factor_microvolt_per_K": {"300 K": 186, "600 K": 190, "900 K": 215}, "gap_of_these_bands_eV": 5.14}, "ground_state": {"method": "r²SCAN", "program": "dft", "energy_above_hull_meV_per_atom": 0, "magnetic_order": "none"}, "notes_on_the_results": {"notes": ["The bands have a gap of 5.14 eV, against a gap of 5.14 eV without spin–orbit coupling.", "Within 0.3 eV of their top, the valence bands have maxima at the zone-boundary point k = (0, 0.5, 1) (3 valleys) and at a point near k = (0.61, −0.38, 0.32) (2 valleys, 0.18 eV lower). Here k is in the reciprocal axes of the conventional cell. Valleys with a barrier of under 15 meV between them count as one.", "The highest power factor is sought among the dopings of 10¹⁷ to 10²¹ per cm³ that give the coefficient the carriers' own sign, and leave the Fermi level within 0.5 eV of the gap. At 900 K it is still rising at one of those limits."]}, "run_times": {"this_property": ["r²SCAN+SOC single point with band energies, 3 runs (21 atoms, 50 k-points): from 17 s (bands at 28 k-points) to 44 s (bands at 139 k-points) on 16 vCPUs (AMD EPYC), summing to 80 s.", "BoltzTraP2, band interpolation and Boltzmann transport (21 atoms, 11 bands, 157 irreducible k-points): 8 s on 4 vCPUs (AMD EPYC).", "BoltzTraP2, band interpolation and search for valleys (21 atoms, 11 bands, 157 irreducible k-points): 3 s on 4 vCPUs (AMD EPYC).", "Together these used 22 vCPU-minutes."]}}